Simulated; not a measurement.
{"series": "Loss of iPr from MMe3(iPr) as a radical, in the gas", "what_changes": "the central atom, M", "about": "These values are gathered from the members' own records, and the series may have further members that aren't given here. A pair of members is compared in the methods that have both. The methods disagree on it if two put it in opposite orders, each by more than any stated margin, and it's otherwise too close to tell if one is within that margin. Signs are counted likewise. A percentage is null where the mean size is within the margin. Agreement between methods doesn't show that they're right.", "quantities": [{"quantity": "the reaction's enthalpy at 298 K, in kJ/mol", "methods_and_checks": ["Single points, in Gaussian bases, on PBE0-D3(BJ) structures, with shared vibrational and spin–orbit terms. CCSD(T) is in a triple-zeta basis, with MP2's correction to quadruple zeta. A member may never have been made. The check that follows covers only the members that are marked as within it. On 36 measured main-group bond enthalpies (nearly all to H, halogens or alkyls, and none of them to Ga or In), ωB97M-V is off by a mean of 10 kJ/mol (3.1%), and passes the marks that were set beforehand."], "members": [{"member": "SiMe3(iPr)", "note": "It's within the check.", "ωB97M-V": 361.2, "PBE0-D3(BJ)": 333.4, "r²SCAN-D4": 316.4, "ωB97M(2)": 361.7, "CCSD(T)": 356.3}, {"member": "GeMe3(iPr)", "note": "It's within the check.", "ωB97M-V": 306.9, "PBE0-D3(BJ)": 293.3, "r²SCAN-D4": 276.3, "ωB97M(2)": 317.0, "CCSD(T)": 316.8}, {"member": "SnMe3(iPr)", "note": "It's within the check.", "ωB97M-V": 259.3, "PBE0-D3(BJ)": 245.9, "r²SCAN-D4": 226.8, "ωB97M(2)": 267.4, "CCSD(T)": 267.4}], "agreement": {"margin": 4.0, "all methods": {"on_each_member's_sign": {"agree": 3, "disagree": 0}, "on_each_pair's_order": {"agree": 3, "disagree": 0}}, "PBE0-D3(BJ) against ωB97M-V": {"on_each_member's_sign": {"agree": 3, "disagree": 0}, "on_each_pair's_order": {"agree": 3, "disagree": 0}, "mean_difference": -18.3, "mean_absolute_difference_as_percent_of_the_mean_size": 5.9, "mean_absolute_difference_in_changes_between_members_as_percent_of_their_mean_size": 14.1}, "r²SCAN-D4 against ωB97M-V": {"on_each_member's_sign": {"agree": 3, "disagree": 0}, "on_each_pair's_order": {"agree": 3, "disagree": 0}, "mean_difference": -36.0, "mean_absolute_difference_as_percent_of_the_mean_size": 11.6, "mean_absolute_difference_in_changes_between_members_as_percent_of_their_mean_size": 13.9}, "ωB97M(2) against ωB97M-V": {"on_each_member's_sign": {"agree": 3, "disagree": 0}, "on_each_pair's_order": {"agree": 3, "disagree": 0}, "mean_difference": 6.23, "mean_absolute_difference_as_percent_of_the_mean_size": 2.0, "mean_absolute_difference_in_changes_between_members_as_percent_of_their_mean_size": 9.4}, "CCSD(T) against ωB97M-V": {"on_each_member's_sign": {"agree": 3, "disagree": 0}, "on_each_pair's_order": {"agree": 3, "disagree": 0}, "mean_difference": 4.37, "mean_absolute_difference_as_percent_of_the_mean_size": 2.5, "mean_absolute_difference_in_changes_between_members_as_percent_of_their_mean_size": 14.5}}}, {"quantity": "the length of the bond that breaks, in Å", "methods_and_checks": ["Relaxed in PBE0-D3(BJ), in the DFT code. On 33 measured gas-phase bond lengths, PBE0-D3(BJ) is off by a mean of 0.009 Å (0.5%), and passes the marks that were set beforehand."], "members": [{"member": "SiMe3(iPr)", "PBE0-D3(BJ)": 1.893}, {"member": "GeMe3(iPr)", "PBE0-D3(BJ)": 1.971}, {"member": "SnMe3(iPr)", "PBE0-D3(BJ)": 2.17}]}]}